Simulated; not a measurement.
{"formula": "InSiTe3", "space_group": "P-31m", "property": "electronic permittivity and Born charges", "method": {"name": "HSE06 perturbation theory, with the ions held, on the structure from r²SCAN+rVV10", "program": "dft", "known_error": "In our tests of HSE06 on 19 crystals without moments, the electronic permittivity was typically 2% from the measured one, and at worst 35% too low."}, "notes": ["The structure's stability wasn't tested in HSE06.", "The values leave out spin–orbit coupling.", "The remaining notes are on the crystal's structure and ground state.", "Without spin–orbit coupling, a narrow gap in r²SCAN+rVV10 of a compound of Sb, Te, Hg or Tl can be too wide as well as too narrow.", "With spin–orbit coupling a gap in r²SCAN+rVV10 is usually too narrow, so it needn't be nearer the real one than the gap without."], "caution": "Some of these results are doubtful; see the notes after them.", "values": {"electronic_permittivity": null, "refractive_index": null, "principal_refractive_indices": null, "birefringence": null, "reflectance_below_the_gap": null, "electronic_polarisability_Å3_per_formula_unit": null, "electronic_permittivity_tensor": null, "born_charges_e": null}, "structure": {"cell": {"a": 7.077, "c": 7.213}, "sites": [["In", "2c", "1/3", "2/3", 0], ["Si", "2e", 0, 0, 0.1602], ["Te", "6k", 0.3388, 0, 0.2626]], "relaxed_in": "r²SCAN+rVV10", "starting_structure": "a calculated one from the Materials Project"}, "ground_state": {"method": "r²SCAN+rVV10", "program": "dft", "energy_above_hull_meV_per_atom": 0, "magnetic_order": "none"}, "notes_on_the_results": {"notes": ["The numbers that follow are only as calculated, and are too unsure to count as results. The response to a field didn't converge with the k-points of our usual mesh, and no finer one was run.", "Electronic permittivity ε∞, with the ions held: 10.47 in the plane of a and b and 7.41 along c, with a mean of 9.45. Well below the gap and above the vibrations, the mean gives a refractive index of 3.074, and the birefringence is 0.512, with the lower index for a field along c.", "Born charges in e, as means over directions: In +3.84 (principal values +2.31, +4.60 and +4.60), Si +1.50 (principal values +0.23, +2.13 and +2.13), Te −1.78 (principal values −2.53, −2.03 and −0.78).", "Where the gap without exact exchange is narrow or closed, as it is here, HSE06's electronic permittivity can be far off."]}, "run_times": {"this_property": ["HSE06 single point (10 atoms, 3×3×3 k-mesh): 43 s on 16 vCPUs (Intel Xeon).", "HSE06 DFPT permittivity and Born charges with their ground state (10 atoms, 3×3×3 k-mesh): 4.2 min on 16 vCPUs (AMD EPYC).", "Together these used 79 vCPU-minutes."]}}